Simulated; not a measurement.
{"formula": "Y3AuN", "space_group": "Cmcm", "property": "Mössbauer parameters", "of": {"nucleus": "197Au"}, "method": {"name": "r²SCAN", "program": "dft", "known_error": "Those of linear gold(I) were 11 to 38% too small, and those of square-planar gold(III) up to 1.9 mm/s off, most of all where the measured one is near zero. These runs use the DFT code's usual PAW data, as the ground state did."}, "notes": ["The hyperfine field rests on the calculated magnetic order, leaves out its orbital and dipolar parts, which can be as large, and isn't given as a value. It has hardly been tested at this nucleus, and may be several times off.", "Spin–orbit coupling is left out, which can move the gradients at and beside Au. In our tests it moved some heavy elements' by next to nothing, and Bi's in Bi₂Se₃ by over half.", "The gradients are those of the magnetic state, whose order, uneven filling of the orbitals or slight distortion can give a site a gradient or an asymmetry that the structure's symmetry forbids.", "The line was fitted to shifts from −1.47 to +2.45 mm/s, so one outside that range may be further off.", "The remaining notes are on the crystal's structure and ground state.", "r²SCAN can give a metal moments that are too large, or that the real one lacks, and can choose the wrong order."], "values": {"sites": {"Au": {"isomer_shift_mm_per_s": null, "quadrupole_splitting_mm_per_s": 3.41, "Vzz_1e21_V_per_m2": 32.1, "asymmetry": 0.12, "Vzz_axis": "along a", "contact_hyperfine_field_T": null}}}, "structure": {"cell": {"a": 3.586, "b": 12.611, "c": 9.512}, "sites": [["Y", "4c", 0, 0.0581, 0.25], ["Y", "8f", 0, 0.3752, 0.0581], ["Au", "4c", 0, 0.7484, 0.25], ["N", "4a", 0, 0, 0]], "relaxed_in": "r²SCAN", "starting_structure": "a calculated one from the Alexandria database"}, "ground_state": {"method": "r²SCAN", "program": "dft", "energy_above_hull_meV_per_atom": 64, "magnetic_order": "ferromagnetic", "kind_of_order_is_decided_in_this_method": false}, "notes_on_the_results": {"notes": ["The parameters are for atoms at rest. Velocities are for the γ ray of 77.3 keV. The splitting has the sign of eQVzz, for the ground level's tabulated quadrupole moment Q of +547 mb (Stone, IAEA, INDC(NDS)-0833, 2021).", "At Au the isomer shift comes out as +6.74 mm/s.", "At Au the calculation gives a contact hyperfine field of +0.7 T, counted as positive along the crystal's net spin moment.", "The isomer shift is against a source in Pt, from the density at the nucleus by a straight line that is fitted to the measured shifts of 12 sites. It misses those by nearly a fifth of their range, so the shift isn't given as a value."]}, "run_times": {"this_property": ["r²SCAN single point with electric field gradients (10 atoms, 1,920 k-points, spin-polarised): 69 s on 16 vCPUs (Intel Xeon).", "r²SCAN single point with electric field gradients on a coarser k-mesh as a check (10 atoms, 864 k-points, spin-polarised): 1.7 min on 16 vCPUs (Intel Xeon).", "Together these used 46 vCPU-minutes."]}}